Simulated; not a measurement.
{"series": "A molecule parts over two of the surface's atoms (the etchant: HX; the proton's relay: none; the surface: bare zinc-blende ZnS(110); the earlier steps: 1 × HX on one Zn; the atoms to which its halves are drawn: Zn and S)", "what_changes": "the halogen X", "about": "These values are gathered from the members' own records, and the series may have further members that aren't given here. A pair of members is compared in the methods that have both. The methods disagree on it if two put it in opposite orders, each by more than any stated margin, and it's otherwise too close to tell if one is within that margin. Signs are counted likewise. A percentage is null where the mean size is within the margin. Agreement between methods doesn't show that they're right.", "quantities": [{"quantity": "the barrier from the lowest earlier minimum on the surface to the saddle, in eV", "methods_and_checks": ["Plane-wave PAW DFT on slabs in the DFT code, with no zero-point terms. A learned potential proposed the structures, r²SCAN+rVV10 converged them, and any other method is a single point on those. This sort of step hasn't been checked against measurements. Where 17 saddles from the same search were set against experiments, mostly for small molecules on silicon and metals, r²SCAN+rVV10's energy from the gas was off by 0.38 eV on average (70% of their mean size), and too low in 16. RPBE has no dispersion term, so can put a state that dispersion binds, as it does a large adsorbed molecule, far too high. The methods' agreement is therefore also counted without it."], "members": [{"member": "F", "note": "Its own record lists a doubt. Its path starts after some of the surface's atoms have changed their bonds, whose barrier wasn't calculated.", "r²SCAN+rVV10": 1.41, "HSE06-D3(BJ)": 1.41, "rev-vdW-DF2": 1.38, "RPBE": 1.35, "ωB97M-V": 1.35}, {"member": "Cl", "note": "Its own record lists a doubt. It counts from an adsorbed form off the path, and 0.77 eV of it in r²SCAN+rVV10 is only the rise from there to the path's start. Its path starts after some of the surface's atoms have changed their bonds, whose barrier wasn't calculated.", "r²SCAN+rVV10": 0.78, "HSE06-D3(BJ)": 0.8, "rev-vdW-DF2": 0.73, "RPBE": 0.79, "ωB97M-V": 0.74}, {"member": "Br", "note": "Only a later part of the step has a saddle. On its path the gas has already split at other atoms by the path's start, at -0.95 eV in r²SCAN+rVV10, and the way on to the named cation is uphill. In its path's product the new halogen also bridges to a second cation, Zn50."}], "agreement": {"margin": 0.03, "all methods but RPBE": {"on_each_member's_sign": {"agree": 2, "disagree": 0}, "on_each_pair's_order": {"agree": 1, "disagree": 0}}, "all methods": {"on_each_member's_sign": {"agree": 2, "disagree": 0}, "on_each_pair's_order": {"agree": 1, "disagree": 0}}, "HSE06-D3(BJ) against r²SCAN+rVV10": {"on_each_member's_sign": {"agree": 2, "disagree": 0}, "on_each_pair's_order": {"agree": 1, "disagree": 0}, "mean_difference": 0.01, "mean_absolute_difference_as_percent_of_the_mean_size": 0.9, "mean_absolute_difference_in_changes_between_members_as_percent_of_their_mean_size": 3.2}, "rev-vdW-DF2 against r²SCAN+rVV10": {"on_each_member's_sign": {"agree": 2, "disagree": 0}, "on_each_pair's_order": {"agree": 1, "disagree": 0}, "mean_difference": -0.04, "mean_absolute_difference_as_percent_of_the_mean_size": 3.7, "mean_absolute_difference_in_changes_between_members_as_percent_of_their_mean_size": 3.2}, "ωB97M-V against r²SCAN+rVV10": {"on_each_member's_sign": {"agree": 2, "disagree": 0}, "on_each_pair's_order": {"agree": 1, "disagree": 0}, "mean_difference": -0.05, "mean_absolute_difference_as_percent_of_the_mean_size": 4.6, "mean_absolute_difference_in_changes_between_members_as_percent_of_their_mean_size": 3.2}, "RPBE against r²SCAN+rVV10": {"on_each_member's_sign": {"agree": 2, "disagree": 0}, "on_each_pair's_order": {"agree": 1, "disagree": 0}, "mean_difference": -0.025, "mean_absolute_difference_as_percent_of_the_mean_size": 3.2, "mean_absolute_difference_in_changes_between_members_as_percent_of_their_mean_size": 11.1}}}, {"quantity": "the largest rise on the whole way from the reactants to the products, any desorption included, in eV", "methods_and_checks": ["Plane-wave PAW DFT on slabs in the DFT code, with no zero-point terms. A learned potential proposed the structures, r²SCAN+rVV10 converged them, and any other method is a single point on those. This sort of step hasn't been checked against measurements. Where 17 saddles from the same search were set against experiments, mostly for small molecules on silicon and metals, r²SCAN+rVV10's energy from the gas was off by 0.38 eV on average (70% of their mean size), and too low in 16. RPBE has no dispersion term, so can put a state that dispersion binds, as it does a large adsorbed molecule, far too high. The methods' agreement is therefore also counted without it."], "members": [{"member": "F", "note": "Its own record lists a doubt. Its path starts after some of the surface's atoms have changed their bonds, whose barrier wasn't calculated.", "r²SCAN+rVV10": 1.41, "HSE06-D3(BJ)": 1.41, "rev-vdW-DF2": 1.38, "RPBE": 1.35, "ωB97M-V": 1.35}, {"member": "Cl", "note": "Its own record lists a doubt. It counts from an adsorbed form off the path, and 0.77 eV of it in r²SCAN+rVV10 is only the rise from there to the path's start. Its path starts after some of the surface's atoms have changed their bonds, whose barrier wasn't calculated.", "r²SCAN+rVV10": 0.78, "HSE06-D3(BJ)": 0.8, "rev-vdW-DF2": 0.73, "RPBE": 0.79, "ωB97M-V": 0.74}, {"member": "Br", "note": "Only a later part of the step has a saddle. On its path the gas has already split at other atoms by the path's start, at -0.95 eV in r²SCAN+rVV10, and the way on to the named cation is uphill. In its path's product the new halogen also bridges to a second cation, Zn50."}], "agreement": {"margin": 0.03, "all methods but RPBE": {"on_each_member's_sign": {"agree": 2, "disagree": 0}, "on_each_pair's_order": {"agree": 1, "disagree": 0}}, "all methods": {"on_each_member's_sign": {"agree": 2, "disagree": 0}, "on_each_pair's_order": {"agree": 1, "disagree": 0}}, "HSE06-D3(BJ) against r²SCAN+rVV10": {"on_each_member's_sign": {"agree": 2, "disagree": 0}, "on_each_pair's_order": {"agree": 1, "disagree": 0}, "mean_difference": 0.01, "mean_absolute_difference_as_percent_of_the_mean_size": 0.9, "mean_absolute_difference_in_changes_between_members_as_percent_of_their_mean_size": 3.2}, "rev-vdW-DF2 against r²SCAN+rVV10": {"on_each_member's_sign": {"agree": 2, "disagree": 0}, "on_each_pair's_order": {"agree": 1, "disagree": 0}, "mean_difference": -0.04, "mean_absolute_difference_as_percent_of_the_mean_size": 3.7, "mean_absolute_difference_in_changes_between_members_as_percent_of_their_mean_size": 3.2}, "ωB97M-V against r²SCAN+rVV10": {"on_each_member's_sign": {"agree": 2, "disagree": 0}, "on_each_pair's_order": {"agree": 1, "disagree": 0}, "mean_difference": -0.05, "mean_absolute_difference_as_percent_of_the_mean_size": 4.6, "mean_absolute_difference_in_changes_between_members_as_percent_of_their_mean_size": 3.2}, "RPBE against r²SCAN+rVV10": {"on_each_member's_sign": {"agree": 2, "disagree": 0}, "on_each_pair's_order": {"agree": 1, "disagree": 0}, "mean_difference": -0.025, "mean_absolute_difference_as_percent_of_the_mean_size": 3.2, "mean_absolute_difference_in_changes_between_members_as_percent_of_their_mean_size": 11.1}}}, {"quantity": "the saddle's energy from the gas, in eV", "methods_and_checks": ["Plane-wave PAW DFT on slabs in the DFT code, with no zero-point terms. A learned potential proposed the structures, r²SCAN+rVV10 converged them, and any other method is a single point on those. This sort of step hasn't been checked against measurements. Where 17 saddles from the same search were set against experiments, mostly for small molecules on silicon and metals, r²SCAN+rVV10's energy from the gas was off by 0.38 eV on average (70% of their mean size), and too low in 16. RPBE has no dispersion term, so can put a state that dispersion binds, as it does a large adsorbed molecule, far too high. The methods' agreement is therefore also counted without it."], "members": [{"member": "F", "note": "Its own record lists a doubt. Its path starts after some of the surface's atoms have changed their bonds, whose barrier wasn't calculated.", "r²SCAN+rVV10": -0.12, "HSE06-D3(BJ)": 0.0, "rev-vdW-DF2": 0.06, "RPBE": 0.43, "ωB97M-V": -0.08}, {"member": "Cl", "note": "Its own record lists a doubt. Its path starts after some of the surface's atoms have changed their bonds, whose barrier wasn't calculated.", "r²SCAN+rVV10": -0.3, "HSE06-D3(BJ)": -0.25, "rev-vdW-DF2": -0.21, "RPBE": 0.34, "ωB97M-V": -0.13}, {"member": "Br", "note": "Only a later part of the step has a saddle. On its path the gas has already split at other atoms by the path's start, at -0.95 eV in r²SCAN+rVV10, and the way on to the named cation is uphill. In its path's product the new halogen also bridges to a second cation, Zn50."}], "agreement": {"margin": 0.03, "all methods but RPBE": {"on_each_member's_sign": {"agree": 1, "disagree": 1}, "on_each_pair's_order": {"agree": 1, "disagree": 0}}, "all methods": {"on_each_member's_sign": {"agree": 0, "disagree": 2}, "on_each_pair's_order": {"agree": 1, "disagree": 0}}, "HSE06-D3(BJ) against r²SCAN+rVV10": {"on_each_member's_sign": {"agree": 1, "disagree": 0, "too_close_to_tell": 1}, "on_each_pair's_order": {"agree": 1, "disagree": 0}, "mean_difference": 0.085, "mean_absolute_difference_as_percent_of_the_mean_size": 40.5, "mean_absolute_difference_in_changes_between_members_as_percent_of_their_mean_size": 38.9}, "rev-vdW-DF2 against r²SCAN+rVV10": {"on_each_member's_sign": {"agree": 1, "disagree": 1}, "on_each_pair's_order": {"agree": 1, "disagree": 0}, "mean_difference": 0.135, "mean_absolute_difference_as_percent_of_the_mean_size": 64.3, "mean_absolute_difference_in_changes_between_members_as_percent_of_their_mean_size": 50.0}, "ωB97M-V against r²SCAN+rVV10": {"on_each_member's_sign": {"agree": 2, "disagree": 0}, "on_each_pair's_order": {"agree": 1, "disagree": 0}, "mean_difference": 0.105, "mean_absolute_difference_as_percent_of_the_mean_size": 50.0, "mean_absolute_difference_in_changes_between_members_as_percent_of_their_mean_size": 72.2}, "RPBE against r²SCAN+rVV10": {"on_each_member's_sign": {"agree": 0, "disagree": 2}, "on_each_pair's_order": {"agree": 1, "disagree": 0}, "mean_difference": 0.595, "mean_absolute_difference_as_percent_of_the_mean_size": 283.3, "mean_absolute_difference_in_changes_between_members_as_percent_of_their_mean_size": 50.0}}}, {"quantity": "the adsorption energy, in eV", "methods_and_checks": ["Plane-wave PAW DFT on slabs in the DFT code, with no zero-point terms. A learned potential proposed the structures, r²SCAN+rVV10 converged them, and any other method is a single point on those. This sort of step hasn't been checked against measurements. Where 17 saddles from the same search were set against experiments, mostly for small molecules on silicon and metals, r²SCAN+rVV10's energy from the gas was off by 0.38 eV on average (70% of their mean size), and too low in 16. RPBE has no dispersion term, so can put a state that dispersion binds, as it does a large adsorbed molecule, far too high. The methods' agreement is therefore also counted without it."], "members": [{"member": "F", "note": "Its own record lists a doubt. Its path starts after some of the surface's atoms have changed their bonds, whose barrier wasn't calculated.", "r²SCAN+rVV10": -1.52, "HSE06-D3(BJ)": -1.41, "rev-vdW-DF2": -1.32, "RPBE": -0.92, "ωB97M-V": -1.43}, {"member": "Cl", "note": "Its own record lists a doubt. Its path starts after some of the surface's atoms have changed their bonds, whose barrier wasn't calculated.", "r²SCAN+rVV10": -1.08, "HSE06-D3(BJ)": -1.04, "rev-vdW-DF2": -0.95, "RPBE": -0.45, "ωB97M-V": -0.87}, {"member": "Br", "note": "Its own record lists a doubt. Its path starts with one bond already parted, for which no saddle was located. On its path the gas has already split at other atoms by the path's start, at -0.95 eV in r²SCAN+rVV10, and the way on to the named cation is uphill. In its path's product the new halogen also bridges to a second cation, Zn50.", "r²SCAN+rVV10": -1.11, "HSE06-D3(BJ)": -1.12, "rev-vdW-DF2": -0.98, "RPBE": -0.45, "ωB97M-V": -0.87}], "agreement": {"margin": 0.03, "all methods but RPBE": {"on_each_member's_sign": {"agree": 3, "disagree": 0}, "on_each_pair's_order": {"agree": 2, "disagree": 0, "too_close_to_tell": 1}}, "all methods": {"on_each_member's_sign": {"agree": 3, "disagree": 0}, "on_each_pair's_order": {"agree": 2, "disagree": 0, "too_close_to_tell": 1}}, "HSE06-D3(BJ) against r²SCAN+rVV10": {"on_each_member's_sign": {"agree": 3, "disagree": 0}, "on_each_pair's_order": {"agree": 2, "disagree": 0, "too_close_to_tell": 1}, "mean_difference": 0.0467, "mean_absolute_difference_as_percent_of_the_mean_size": 4.3, "mean_absolute_difference_in_changes_between_members_as_percent_of_their_mean_size": 27.3}, "rev-vdW-DF2 against r²SCAN+rVV10": {"on_each_member's_sign": {"agree": 3, "disagree": 0}, "on_each_pair's_order": {"agree": 2, "disagree": 0, "too_close_to_tell": 1}, "mean_difference": 0.153, "mean_absolute_difference_as_percent_of_the_mean_size": 12.4, "mean_absolute_difference_in_changes_between_members_as_percent_of_their_mean_size": 15.9}, "ωB97M-V against r²SCAN+rVV10": {"on_each_member's_sign": {"agree": 3, "disagree": 0}, "on_each_pair's_order": {"agree": 2, "disagree": 0, "too_close_to_tell": 1}, "mean_difference": 0.18, "mean_absolute_difference_as_percent_of_the_mean_size": 14.6, "mean_absolute_difference_in_changes_between_members_as_percent_of_their_mean_size": 34.1}, "RPBE against r²SCAN+rVV10": {"on_each_member's_sign": {"agree": 3, "disagree": 0}, "on_each_pair's_order": {"agree": 2, "disagree": 0, "too_close_to_tell": 1}, "mean_difference": 0.63, "mean_absolute_difference_as_percent_of_the_mean_size": 50.9, "mean_absolute_difference_in_changes_between_members_as_percent_of_their_mean_size": 13.6}}}, {"quantity": "the reaction energy, in eV", "methods_and_checks": ["Plane-wave PAW DFT on slabs in the DFT code, with no zero-point terms. A learned potential proposed the structures, r²SCAN+rVV10 converged them, and any other method is a single point on those. This sort of step hasn't been checked against measurements. Where 17 saddles from the same search were set against experiments, mostly for small molecules on silicon and metals, r²SCAN+rVV10's energy from the gas was off by 0.38 eV on average (70% of their mean size), and too low in 16. RPBE has no dispersion term, so can put a state that dispersion binds, as it does a large adsorbed molecule, far too high. The methods' agreement is therefore also counted without it."], "members": [{"member": "F", "note": "Its own record lists a doubt. Its path starts after some of the surface's atoms have changed their bonds, whose barrier wasn't calculated. Its path ends as *ZnF–F + H (on 1 S).", "r²SCAN+rVV10": -0.41, "HSE06-D3(BJ)": -0.2, "rev-vdW-DF2": -0.21, "RPBE": 0.19, "ωB97M-V": -0.31}, {"member": "Cl", "note": "Its own record lists a doubt. Its path starts after some of the surface's atoms have changed their bonds, whose barrier wasn't calculated. Its path ends as *ZnCl–Cl + H (on 1 S). It's to the lowest product found, which is at another bond or site than the path. The path's own is -0.34 eV in r²SCAN+rVV10. The lowest product also has S43–Zn49 parted, which its energy includes.", "r²SCAN+rVV10": -0.5, "HSE06-D3(BJ)": -0.42, "rev-vdW-DF2": -0.42, "RPBE": -0.18, "ωB97M-V": -0.47}, {"member": "Br", "note": "Its own record lists a doubt. On its path the gas has already split at other atoms by the path's start, at -0.95 eV in r²SCAN+rVV10, and the way on to the named cation is uphill. In its path's product the new halogen also bridges to a second cation, Zn50. Its path ends as *ZnBr–Br + H (on 1 S), where Br63 is shared with Zn50.", "r²SCAN+rVV10": -0.68, "HSE06-D3(BJ)": -0.65, "rev-vdW-DF2": -0.6, "RPBE": -0.34, "ωB97M-V": -0.66}], "agreement": {"margin": 0.03, "all methods but RPBE": {"on_each_member's_sign": {"agree": 3, "disagree": 0}, "on_each_pair's_order": {"agree": 3, "disagree": 0}}, "all methods": {"on_each_member's_sign": {"agree": 2, "disagree": 1}, "on_each_pair's_order": {"agree": 3, "disagree": 0}}, "HSE06-D3(BJ) against r²SCAN+rVV10": {"on_each_member's_sign": {"agree": 3, "disagree": 0}, "on_each_pair's_order": {"agree": 3, "disagree": 0}, "mean_difference": 0.107, "mean_absolute_difference_as_percent_of_the_mean_size": 20.1, "mean_absolute_difference_in_changes_between_members_as_percent_of_their_mean_size": 66.7}, "rev-vdW-DF2 against r²SCAN+rVV10": {"on_each_member's_sign": {"agree": 3, "disagree": 0}, "on_each_pair's_order": {"agree": 3, "disagree": 0}, "mean_difference": 0.12, "mean_absolute_difference_as_percent_of_the_mean_size": 22.6, "mean_absolute_difference_in_changes_between_members_as_percent_of_their_mean_size": 44.4}, "ωB97M-V against r²SCAN+rVV10": {"on_each_member's_sign": {"agree": 3, "disagree": 0}, "on_each_pair's_order": {"agree": 3, "disagree": 0}, "mean_difference": 0.05, "mean_absolute_difference_as_percent_of_the_mean_size": 9.4, "mean_absolute_difference_in_changes_between_members_as_percent_of_their_mean_size": 29.6}, "RPBE against r²SCAN+rVV10": {"on_each_member's_sign": {"agree": 2, "disagree": 1}, "on_each_pair's_order": {"agree": 3, "disagree": 0}, "mean_difference": 0.42, "mean_absolute_difference_as_percent_of_the_mean_size": 79.2, "mean_absolute_difference_in_changes_between_members_as_percent_of_their_mean_size": 103.7}}}]}